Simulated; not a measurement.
{"material": "amorphous Ga₃₉Sn₃₂In₂₉ oxide", "nominal_atomic_percent": {"Ga": 14.66, "In": 10.9, "O": 62.41, "Sn": 12.03}, "how_its_cells_were_made": "The learned potential PET-MAD-S 1.6 cooled 6 melts of about 102 atoms (starting temperature 3300 to 3500 K) at 72 to 77 K/ps, with its pressure corrected to DFT's, to 45% of their starting temperature, and then to 300 K in a few ps. VASP, in r²SCAN+rVV10 without spin, then relaxed each glass's atoms and volume at 0 K. Springs kept the hot anions from pairing. So fast a quench leaves more disorder than a real glass has, and the composition may really crystallise or unmix.", "cells": 6, "density": {"method": "The volume that VASP's r²SCAN+rVV10 gave after the learned potential's quench.", "known_error": "It was 4% from the measured density (root mean square) in 45 oxide glasses and dense films.", "g_per_cm3": 6.23}, "thermal_conductivity": {"method": "Calculated by the harmonic theory of Allen and Feldman, in r²SCAN+rVV10 without spin, by our plane-wave PAW DFT code. That relaxed each cell's atoms again at its volume, to 0.003 eV/Å, and found its force constants by perturbation theory, at 500 eV and Γ. They were interpolated to 4×4×4 wavevectors, with the long-ranged forces of the Born charges. A mode's diffusivity sums its couplings to the others by the heat flux, and we gave that sum's delta function a Gaussian's standard deviation of 1 to 1.1 meV, which is four spacings of the lower half of the modes. The modes have Bose–Einstein statistics, and the structure is frozen at every temperature. Anharmonicity, the long free paths of sound waves, any electrons' heat and a film's interfaces are left out.", "known_error": "It usually reads low, and it failed its check on films. For about 55 bulk oxide glasses at room temperature, it gave a median 0.8 of the measured value, and 0.65 to 1.1 for eight in ten. About a quarter of those were measured as diffusivities, which we multiplied by our own heat capacities. For 19 oxide and nitride films the median was 0.8 too, but that range was 0.5 to 1.6, and it predicted the changes between one laboratory's films no better than assuming none. In–Zn and In–Ga–Zn oxides read 0.45 to 0.75, and no oxide of Hf or Zr could be checked. Other temperatures are nearly unchecked, and the cold values can be much lower still, as Si₃N₄'s was at 100 K.", "numerical_tests": "In tests on three to fourteen oxide cells each, other k-points, a higher cutoff or HSE06 moved the value at 300 K by under 2%. Twice the atoms moved Al₂O₃'s by 2%, and SiO₂'s by −1 ± 8%. VASP's force constants, with our own sum, agreed within 3% in two cells.", "at_300_k_w_per_m_k": 0.807, "its_standard_error_over_the_cells": 0.02, "by_cell_at_300_k_w_per_m_k": {"1": 0.87, "2": 0.79, "3": 0.788, "4": 0.812, "5": 0.754, "6": 0.826}, "thermal_diffusivity_at_300_k_mm2_per_s": 0.322, "by_temperature_w_per_m_k": {"100 K": 0.439, "150 K": 0.585, "200 K": 0.686, "250 K": 0.757, "300 K": 0.807, "400 K": 0.868, "500 K": 0.902, "600 K": 0.922}}, "minimum_thermal_conductivity": {"method": "Cahill and Pohl's formula, for comparison, with the speeds of sound from Voigt's averages of VASP's r²SCAN+rVV10 elastic constants. For those a learned potential proposed how the ions follow a strain.", "known_error": "For about 75 oxides and nitrides, the value at 300 K was a median 1.0 times the measured one, and 0.7 to 1.6 for eight in ten. Such cells' Young's moduli average about a fifth under the measured ones, so the speeds are probably a tenth low.", "longitudinal_and_transverse_speeds_km_per_s": [5.29, 2.71], "at_300_k_w_per_m_k": 0.98, "at_high_temperature_w_per_m_k": 1.1}, "thermodynamics": {"method": "Our harmonic sums over the same r²SCAN+rVV10 modes of our DFT code, at constant volume.", "known_error": "They weren't checked against measurements. They leave out anharmonicity, expansion, the glass transition and the configurational entropy.", "heat_capacity_j_per_g_k": {"100 K": 0.17, "150 K": 0.253, "200 K": 0.318, "250 K": 0.367, "300 K": 0.403, "400 K": 0.448, "500 K": 0.474, "600 K": 0.49}, "vibrational_entropy_at_300_k_j_per_k_and_mole_of_atoms": 20.1, "zero_point_energy_mev_per_atom": 67.6}, "vibrations": {"method": "Our sums over the same harmonic r²SCAN+rVV10 modes and Allen–Feldman diffusivities of our DFT code, with the cells pooled. A participation ratio is 1 where all atoms share a mode's energy equally.", "known_error": "They weren't checked against measurements. In four cells of various glasses, VASP's wavenumbers agreed within about 5 cm⁻¹ (root mean square). So small a cell describes the lowest band poorly, and overstates a localised mode's participation ratio.", "columns": ["per cent of the modes", "their mean diffusivity in mm²/s", "per cent of the conductivity at 300 K", "their mean participation ratio at Γ", "per cent of the infrared intensity at Γ, by the Born charges of every cell"], "by_wavenumber_per_cm": {"0 to 50": [1.4, 0.992, 5.6, 0.13, 0.2], "50 to 100": [7.5, 0.503, 15.3, 0.27, 1.0], "100 to 150": [10.4, 0.433, 18.0, 0.32, 1.9], "150 to 200": [9.7, 0.391, 14.7, 0.39, 3.5], "200 to 250": [9.3, 0.322, 11.1, 0.41, 5.8], "250 to 300": [8.1, 0.259, 7.5, 0.4, 8.7], "300 to 350": [7.1, 0.221, 5.3, 0.35, 7.8], "350 to 400": [5.9, 0.199, 3.7, 0.28, 7.7], "400 to 450": [5.1, 0.21, 3.1, 0.23, 12.0], "450 to 500": [5.7, 0.239, 3.7, 0.25, 12.0], "500 to 550": [5.8, 0.25, 3.6, 0.25, 13.1], "550 to 600": [5.6, 0.235, 3.0, 0.23, 9.0], "600 to 650": [5.5, 0.214, 2.4, 0.21, 7.2], "650 to 700": [4.8, 0.194, 1.7, 0.19, 4.2], "700 to 750": [4.4, 0.131, 1.0, 0.13, 3.4], "750 to 800": [3.0, 0.078, 0.3, 0.07, 2.2], "800 to 850": [0.6, 0.015, 0.0, 0.03, 0.2], "850 to 900": [0.1, 0.005, 0.0, 0.01, 0.1]}}, "dielectric_response": {"method": "Perturbation theory in r²SCAN+rVV10 by our DFT code, on a shifted 2×2×2 mesh, with the ions' part from the harmonic modes at Γ. One soft mode can dominate that part in a cell, so these are medians over every cell.", "known_error": "These weren't themselves checked against measurements. In 356 oxide cells both constants were a median 2% above those of a method in VASP, whose static constant erred by about 25% against measured oxides. That one was 1.6 to 1.8 times too high for five of nine films with much La or Zr, and only 0.4 to 0.6 of the four highest measured constants, those of Nb₂O₅, SrTa₂O₆, LaLuO₃ and a bismuth borate.", "electronic_dielectric_constant": 4.07, "static_dielectric_constant": 13.9, "mean_born_charges_e": {"Ga": 3.03, "In": 3.31, "O": -2.06, "Sn": 4.0}}, "run_times": ["r²SCAN+rVV10 relaxation, perturbation theory with a field and Allen–Feldman sums in our DFT code, 6 runs (101 to 104 atoms): 588 to 814 s each on 16 vCPUs (AMD EPYC)."]}